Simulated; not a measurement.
{"formula": "BeCdSn2As4", "space_group": "I-4", "property": "point defect", "of": {"defect": "Cd vacancy"}, "method": {"name": "HSE06 supercell at one k-point, with the atoms held where r²SCAN+rVV10 left them after a search in PBEsol, and corrected for its size", "program": "VASP 6.6.1, with our DFT code for the band gap and the permittivities, and pydefect 0.10.1 for the correction"}, "notes": ["The remaining notes are on the crystal's structure and ground state.", "With spin–orbit coupling a gap in r²SCAN+rVV10 is usually too narrow, so it needn't be nearer the real one than the gap without."], "caution": "Some of these results are doubtful; see the notes after them.", "structure": {"cell": {"a": 5.817, "c": 11.733}, "sites": [["Be", "2a", 0, 0, 0], ["Cd", "2c", 0, 0.5, 0.25], ["Sn", "2b", 0, 0, 0.5], ["Sn", "2d", 0, 0.5, 0.75], ["As", "8g", 0.2238, 0.2248, 0.8854]], "relaxed_in": "r²SCAN+rVV10", "starting_structure": "a calculated one from the Open Quantum Materials Database"}, "values": {"host_band_gap_eV": 0.83, "further_charges_may_be_stable": true}, "ground_state": {"method": "r²SCAN+rVV10", "program": "our DFT code", "energy_above_hull_meV_per_atom": 22, "magnetic_order": "none"}, "notes_on_the_results": {"notes": ["Charges from +2 to −2 were calculated, in a supercell of 48 atoms whose images lie 10.9 Å apart. There, at one mean-value k-point, away from Γ, VASP relaxed 19 defect structures with PBEsol, and then, with r²SCAN+rVV10, the best at each charge that the defect held. A relaxation stops, often at its first step in the second functional, once it is predicted to gain under 4 meV more in the first or 8 meV in the second, and that gain is counted. One that runs out of steps may have up to 50 meV left. The size correction (after Kumagai and Oba) uses a static permittivity of 13.9 to 14.1 by axis, from our DFT code's perturbation theory with r²SCAN. That functional gives this crystal a direct gap of only 0.51 eV, so the permittivity is a rough one, from a coarse k-mesh that avoids the points of high symmetry.", "VASP then ran HSE06 on five of the defect's structures and on the perfect cell, with the atoms held. Those are the states that were stable in r²SCAN or might become so, and the hybrid hasn't tested any other charge. The valence-band top is the perfect cell's highest level, moved by r²SCAN's step from its k-point to the true top, and the gap of 0.8 eV is HSE06's by our DFT code. These values leave out spin–orbit coupling, which narrows the ground state's gap by 0.10 eV.", "A carrier is widely spread in the hybrid. In so small a cell its exchange with itself and the size correction then make its level too deep, so that isn't settled. In our tests such acceptors came out 0.15 to 0.35 eV deeper than measured.", "A charge of +2 isn't counted, since its last carriers may belong to the host, and stay near the defect only in so small a cell. But it may be a real state of the defect.", "As the Fermi level rises through the gap, the defect's charge seems to go from +2 to +1, then 0, then −1, then −2. (+2/+1) isn't settled, and came out 0.05 eV above the valence-band top and 0.79 eV below the conduction-band bottom. (+1/0) lies 0.28 eV above the valence-band top and 0.56 eV below the conduction-band bottom. (0/−1) isn't settled, and came out 0.34 eV above the valence-band top and 0.50 eV below the conduction-band bottom. (−1/−2) isn't settled, and came out 0.37 eV above the valence-band top and 0.47 eV below the conduction-band bottom.", "Counting from the valence-band top, the study from r²SCAN+rVV10's energies, in the same gap, has (+1/0) at 0.18 eV; (0/−2) at 0.23 eV.", "At a charge of −2, its 4 nearest As (at first 2.61 Å away) move about 0.3 Å inwards. At a charge of −1, with one unpaired electron and 52% of the atoms' spin on two As, its 4 nearest As (at first 2.61 Å away) move about 0.3 Å inwards. At a charge of 0, one As atom nearby moves 2.4 Å, into the empty site, and then has 3 As at 2.53 to 2.59 Å. At a charge of +1, with one unpaired electron and 41% of the atoms' spin on two Sn, one As atom nearby moves 2.5 Å, into the empty site, and then has 3 As at 2.52 to 2.54 Å. At a charge of +2, one As atom nearby moves 2.5 Å, into the empty site, and then has 3 As at 2.50 to 2.53 Å.", "At a charge of −1 a carrier has a wide orbital, which in so small a cell gains up to 0.11 eV too much by exchange with itself, so it may be bound that much less.", "At a charge of 0 or above, the vacancy's holes can bond the anions around it in many ways. So further starting structures brought those anions together, or moved one towards the empty site. The most promising new structures, if any, were also relaxed in r²SCAN+rVV10, and count where it finds them clearly lower. A still lower one isn't ruled out. That near the valence-band top, and at so high a charge, (+2/+1) may not lie in the gap at all, given the error of the correction for the cell's size.", "At a charge of 0, +1 and +2 it has in effect become As on Cd's site beside a vacancy of As. No barrier to that change was calculated, so a plain vacancy may persist, with other levels. Only the nearest neighbours are listed, so longer bonds may be left out.", "The remaining notes are on the crystal's structure and ground state.", "In r²SCAN+rVV10, a gap as narrow as this crystal's is often half the real one, or less."], "on_the_method": {"known_error": "This sort of defect wasn't checked systematically, but donors' levels deeper than 0.1 eV were 0.3 eV from measured ones on average, and anion vacancies' 0.5 eV."}}, "run_times": {"this_property": ["Our DFT code, r²SCAN single point, 2 runs (8 atoms): 9 s (4×4×4 k-mesh) and 15 s (200 k-points) on 4 vCPUs (AMD EPYC).", "Our DFT code, r²SCAN single point with band energies, 2 runs (8 atoms, 128 k-points): 10 s (bands at 3 k-points) and 24 s (bands at 97 k-points) on 4 vCPUs (AMD EPYC).", "Our DFT code, HSE06 single point with band energies (8 atoms, 75 k-points, bands at 1 k-point): 44 s on 16 vCPUs (AMD EPYC).", "Our DFT code, r²SCAN single point with band energies (8 atoms, 5×5×5 k-mesh, bands at 4 k-points): 15 s on 4 vCPUs (AMD EPYC).", "Our DFT code, r²SCAN DFPT permittivity and Born charges with their ground state (8 atoms, 4×4×4 k-mesh): 3.2 min on 16 vCPUs (AMD EPYC).", "Our DFT code, r²SCAN DFPT Γ-point phonons with their ground state (8 atoms, 4×4×4 k-mesh): 11 min on 16 vCPUs (AMD EPYC).", "pydefect, finite-size charge corrections, 21 runs: 2 to 4 s each on 4 vCPUs, summing to 54 s.", "Its runs, timed or not, include those on the perfect crystal, and the semilocal search for the defect's structures."]}}